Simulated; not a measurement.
{"formula": "La2AlSb4", "space_group": "P-4m2", "property": "surface energy and work function", "of": {"face": "(1 1 1)", "terminations": ["Al, with La at 0.70 Å beneath it as cut", "La, with Sb at 0.34 Å beneath it as cut"]}, "method": {"name": "r²SCAN+rVV10 on a slab", "program": "dft", "known_error": "In our r²SCAN tests, work functions were 0.2 eV too low on average and up to 0.7 (37 faces of 16 crystals), and five elements' mean surface energies within 21% of measurement; compounds' are untested."}, "notes": ["The surface stress is rough: in our test on one face of a metal, it went from 0.8 to 1.9 N/m with the mesh and the thickness.", "The cut breaks 11.6 La–Sb (3.33 to 3.34 Å), 2.9 Al–Sb (2.71 Å), 2.9 La–Al (3.57 Å) and 2.9 Sb–Sb (3.10 Å) bonds per nm², for the two new faces together.", "The slab's two sides differ, so its energy and stress are their means, and any pair of numbers is in the order of the terminations.", "The slab is bare and stoichiometric. A learned potential (PET-OMat) chose its cut and starting positions, from which r²SCAN+rVV10 relaxed it, with its middle held. A reconstruction may have been missed, and no other thickness was tried.", "The values leave out spin–orbit coupling."], "caution": "Some of these results are doubtful; see the notes after them.", "values": {"mean_surface_energy_J_per_m2": 0.83, "work_function_eV": [3.3, 3.72], "mean_tensile_surface_stress_averaged_over_directions_N_per_m": 0.7, "outer_atoms_move_out_from_slab_middle_A": [{"Al": -2.81}, {"La": -0.21}]}, "structure": {"cell": {"a": 4.389, "c": 10.658}, "sites": [["La", "2g", 0, 0.5, 0.2639], ["Al", "1a", 0, 0, 0], ["Sb", "1c", 0.5, 0.5, 0.5], ["Sb", "1d", 0, 0, 0.5], ["Sb", "2g", 0, 0.5, 0.8505]], "relaxed_in": "r²SCAN+rVV10", "starting_structure": "a calculated one from the Alexandria database", "slab": {"atoms": 28, "thickness_A": 11.9, "surface_cell": {"a": 6.21, "b": 11.53, "gamma": 74.4}}}, "ground_state": {"method": "r²SCAN+rVV10", "program": "dft", "energy_above_hull_meV_per_atom": 31, "magnetic_order": "none"}, "notes_on_the_results": {"notes": ["Relaxing forms new Al–Sb bonds of 2.82 Å in place of severed ones.", "It moves Al atoms by up to 2.9 Å, so the values are of a face that has rearranged, and may no longer end as it was cut.", "Another cut of this face gives 0.8 J/m², as the mean of its two sides.", "Another cut of this face gives 0.83 J/m²."]}, "run_times": {"this_property": ["The learned potential PET-OMat, first guess at the structure, which DFT may not use (7 atoms): 28 s on 4 vCPUs (AMD EPYC).", "The learned potential PET-OMat, screening and relaxations of candidate slabs, 3 runs (at most 112 atoms): from 25 s (1 face) to 2.8 min (12 faces) on 16 vCPUs, summing to 4.1 min.", "r²SCAN+rVV10 relaxation in a fixed cell, 6 runs (cell with vacuum): from 47 s (28 atoms, 36 k-points, 4 steps) to 4.8 min (56 atoms, 18 k-points, 6 steps) on 16 vCPUs, summing to 17 min.", "r²SCAN+rVV10 single point, 12 runs: from 23 s (7 atoms, 1,170 k-points) to 3.6 min (56 atoms, 25 k-points, cell with vacuum) on 16 vCPUs, summing to 15 min.", "Together these used 9.6 vCPU-hours.", "These runs were for 6 cuts of its faces together."]}}